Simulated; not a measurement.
{"formula": "LaNiIrGe2", "space_group": "I-4m2", "property": "relaxed structure and formation energy", "method": {"name": "r²SCAN", "program": "dft", "known_error": "On magnetic metals in our tests, it missed measured formation enthalpies by 0.08 eV per atom and volumes by 2% on average. Its competing phases and elements may have used any of our builds. Put on one zero, their energies agreed within 0.13 meV per atom in nine of ten, but about one magnetic run in fifty ended in another state."}, "notes": ["A learned potential took the relaxation's first steps, and DFT finished it. No distortion of lower symmetry was looked for, except any that an order of spins or orbitals brings, so the crystal may be unstable against one.", "The values with spin–orbit coupling rest on a further run, with no atom moved and the spins started along c. All the others leave it out.", "The hull is built from a list of measured and predicted phases of these elements, in the same method. Most of those were relaxed by a learned potential and then loosely by DFT, which in a few left the potential's cell as it was.", "In our tests the cohesive energies of 22 transition metals missed by 0.4 eV per atom on average, and a compound carries its elements' errors in proportion.", "The states at the Fermi level are averaged over about 0.1 eV.", "The formation energy is relative to double hcp La, ferromagnetic fcc Ni, fcc Ir and diamond Ge.", "r²SCAN can give a metal moments that are too large, or that the real one lacks, and can choose the wrong order."], "structure": {"cell": {"a": 4.155, "c": 10.544}, "sites": [["La", "2a", 0, 0, 0], ["Ni", "2c", 0, 0.5, 0.25], ["Ir", "2d", 0, 0.5, 0.75], ["Ge", "4e", 0, 0, 0.3714]], "relaxed_in": "r²SCAN", "before_relaxation": {"source": "a calculated one from the Alexandria database", "space_group": "I-4m2", "cell": {"a": 4.214, "c": 10.448}, "sites": [["La", "2a", 0, 0, 0], ["Ni", "2c", 0, 0.5, 0.25], ["Ir", "2d", 0, 0.5, 0.75], ["Ge", "4e", 0, 0, 0.3706]]}}, "values": {"formation_energy_eV_per_atom": -0.738, "energy_above_hull_meV_per_atom": 83, "cohesive_energy_eV_per_atom": 5.43, "band_gap_eV": 0.0, "states_at_fermi_level_per_eV_per_atom": 0.41, "unenhanced_sommerfeld_coefficient_mJ_per_K2_per_mol_of_atoms": 0.96, "density_g_per_cm3": 9.76, "volume_Å3_per_atom": 18.2, "magnetic_order": "ferromagnetic", "kind_of_order_is_decided_in_this_method": true, "net_moment_μB_per_formula_unit": 0.8, "formation_energy_with_spin_orbit_eV_per_atom": -0.735, "band_gap_with_spin_orbit_eV": 0.0, "states_at_fermi_level_with_spin_orbit_per_eV_per_atom": 0.42, "dimensions_of_bonding": 3, "is_polar": false, "nearest_neighbours_Å": {"Ir–Ge": 2.44, "Ni–Ge": 2.44, "La–Ge": 3.24}, "neighbours": {"La": "8 Ge at 3.24 Å, 4 Ni at 3.36 Å and 4 Ir at 3.36 Å", "Ni": "4 Ge at 2.44 Å, 4 Ir at 2.94 Å and 4 La at 3.36 Å", "Ir": "4 Ge at 2.44 Å, 4 Ni at 2.94 Å and 4 La at 3.36 Å", "Ge": "2 Ni at 2.44 Å, 2 Ir at 2.44 Å, 1 Ge at 2.71 Å and 4 La at 3.24 Å"}, "lowest_mixture_of_other_formulas": [{"formula": "LaIr2Ge2", "space_group": "P4/nmm", "share_of_atoms": 0.5, "formation_energy_eV_per_atom": -0.869, "structure_is_from": "the Materials Project"}, {"formula": "LaNi2Ge2", "space_group": "I4/mmm", "share_of_atoms": 0.5, "formation_energy_eV_per_atom": -0.701, "structure_is_from": "the Materials Project"}], "energy_above_that_mixture_meV_per_atom": 48}, "notes_on_the_results": {"notes": ["The crystal lies 83 meV per atom above another structure of this formula, one built by analogy with a form of CeNiIrGe₂, in space group P4/nmm. That structure has a formation energy of −0.821 eV per atom and 17.7 Å³ per atom, and is listed with 10 atoms in its primitive cell. On its own mesh of k-points, that structure's gap is zero in r²SCAN."]}, "run_times": {"relaxation_and_ground_state": ["The learned potential PET-OMat, first guess at the structure, which DFT may not use (5 atoms): 13 s on 4 vCPUs (Intel Xeon).", "r²SCAN single point, 10 runs: from 11 s (5 atoms, 512 k-points, light settings) to 41 s (5 atoms, 972 k-points, spin-polarised) on 4 vCPUs (Intel Xeon), summing to 4.4 min.", "r²SCAN single point, 5 runs (spin-polarised): from 18 s (10 atoms, 288 k-points, light settings) to 54 s (20 atoms, 128 k-points, light settings) on 16 vCPUs (Intel Xeon), summing to 2.5 min.", "r²SCAN relaxation (5 atoms, 400 k-points, spin-polarised, 6 steps): 45 s on 4 vCPUs (Intel Xeon).", "r²SCAN single point with band energies (5 atoms, 972 k-points, bands at 210 k-points, spin-polarised): 21 s on 16 vCPUs (Intel Xeon).", "r²SCAN single point with density of states (5 atoms, 243 k-points, 1,944-point k-mesh for the density of states, spin-polarised): 37 s on 4 vCPUs (Intel Xeon).", "r²SCAN+SOC single point with density of states (5 atoms, 243 k-points, 1,944-point k-mesh for the density of states): 29 s on 16 vCPUs (Intel Xeon).", "Together these used 77 vCPU-minutes."]}}